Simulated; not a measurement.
{"material": "Mo(110) on Li₃PO₄(010) (lithiophosphate structure)", "family": "metal films on oxides and halides", "design": {"metal": "Mo(110)", "substrate": "Li3PO4(010)"}, "interface": "Mo(110) on Li₃PO₄(010) (lithiophosphate structure)", "metal_structure": "bcc", "model": "A clean film on a clean face, at 0 K. It is strained to a common cell with at least six of its atoms to a layer, and never to a smaller one or a multiple of that, even where the two lattices match, so it usually meets the face at many different sites. The work of adhesion is the work to part them, or twice the metal's surface energy if that is less. The contact angle follows from it by the Young–Dupré equation.", "method": "r²SCAN+rVV10 with PAW at 450 eV, in the DFT code. The learned potential PET-MAD searched for the face's reconstruction and the film's placing, and DFT relaxed the lowest that it found, with the ceramic's lower half held and the film's outer layers rigid. There is no dipole correction. Each material's crystal and surface energy, and an insulator's band edges, were calculated once beforehand, and aren't among this design's timed runs.", "check_against_measurements": {"summary": "The work of adhesion was compared with published wetting, mostly read at second hand (Harding 1970, Ogino 1973, Li 1992, Gladkikh 2015, and others). Nearly all is of liquid drops, whose works were divided by 0.78, the median ratio of the liquids' measured tensions to the calculated surface energies. On 46 pairs, changes were 0.73 J/m² off, against 0.84 for predicting none, but changes of substrate alone were no better than predicting none, and Fe, Co and Ni on silica came out about 1 J/m² too low. So the least change is supported only for a change of metal. A single contact angle, fitted to all pairs, does better, at 0.60. Pairs that reacted in the laboratory were left out, though some are allowed here, such as Ti on MgO. The angle was not scored, and the height and the barrier are unchecked. Three pairs that were found later, on Y₂O₃ and BaTiO₃, were missed by 0.4 to 0.6 J/m², and leave those figures nearly as they are. Only 16 of the listed crystals were compared, so the rest are unchecked, as are films of Sb, Bi and compounds.", "properties": {"work of adhesion": {"bar": "missed, with an error in a change of 0.73 J/m² where at most 0.45 was allowed, and 73% of signs right where 80% were needed", "least_change_taken_as_resolved": "0.8 J/m²"}}, "failed": {"a work of adhesion's change between two substrates": "an error in a change of 0.68 J/m², against a bar of 0.45 and 0.60 for predicting no change"}}, "work_of_adhesion_J_per_m2": 0.73, "work_to_part_J_per_m2": 0.73, "work_to_part_before_sides_relax_J_per_m2": 0.99, "work_to_part_by_PET_MAD_J_per_m2": 0.38, "given_back_as_sides_relax_J_per_m2": {"film": 0.14, "ceramic": 0.13}, "contact_angle_degrees": 142, "metal_surface_energy_J_per_m2": 3.37, "ceramic_surface_energy_mean_of_both_faces_J_per_m2": 0.69, "first_layer_above_highest_ceramic_atom_angstrom": 2.45, "first_layer_to_nearest_ceramic_atom": {"Mo–Li": {"least_angstrom": 2.79, "mean_angstrom": 3.05, "film_atoms": 13, "film_atoms_near_the_least": 8, "near_means_within_angstrom": 0.35}, "Mo–O": {"least_angstrom": 2.36, "mean_angstrom": 3.02, "film_atoms": 13, "film_atoms_near_the_least": 4, "near_means_within_angstrom": 0.35}, "Mo–P": {"least_angstrom": 3.31, "mean_angstrom": 3.97, "film_atoms": 13, "film_atoms_near_the_least": 3, "near_means_within_angstrom": 0.35}}, "in_the_top_angstrom_of_a_cell_of_the_bare_face": "3 O, 3 Li and 1 P", "area_angstrom2": 87.5, "film_principal_strains": [0.0175, -0.0537], "angle_as_laid_between_film_shortest_in_plane_bond_and_face_shortest_repeat_degrees": 10.2, "k_mesh": [3, 2, 1], "electron_barrier_with_HSE06_edges_eV": 3.73, "ceramic_HSE06_gap_on_its_mesh_eV": 8.09, "barrier_range_over_the_middle_atoms_eV": 0.42, "barrier_definition": "The bulk's HSE06 conduction edge, lined up on the electrostatic potential at the slab's middle atoms, less the slab's r²SCAN+rVV10 Fermi level. The range is the span of those atoms' line-ups. That span is between single sites of a thin, relaxed slab, and isn't the mean's error. In 173 test designs the innermost atoms alone moved the mean by at most about 0.25 eV.", "bulk_HSE06_and_r2SCAN_edges_seconds_on_16_CPUs": 37, "crystals": ["Li₃PO₄ is indexed in Pmn21, with a = 6.056 Å, b = 5.193 Å, c = 4.814 Å, as DFT relaxed it. It started from the Crystallography Open Database's entry 9012500, which PET-MAD relaxed first."], "structure_relaxed_by_PET_MAD": {"cell_angstrom": [[4.814, 6.056, 0.0], [-9.628, 6.056, 0.0], [0.0, 0.0, 28.721]], "elements": ["Li", "Li", "Li", "Li", "Li", "Li", "O", "O", "O", "O", "O", "O", "O", "O", "O", "P", "P", "P", "Li", "Li", "Li", "O", "O", "O", "O", "O", "O", "Li", "Li", "Li", "P", "P", "P", "O", "O", "O", "O", "O", "O", "O", "O", "O", "Li", "Li", "Li", "Li", "Li", "Li", "Li", "Li", "Li", "Li", "Li", "Li", "O", "O", "O", "O", "O", "O", "O", "O", "O", "P", "P", "P", "Li", "Li", "Li", "O", "O", "O", "O", "O", "O", "Li", "Li", "Li", "P", "P", "P", "O", "O", "O", "O", "O", "O", "O", "O", "O", "Li", "Li", "Li", "Li", "Li", "Li", "Mo", "Mo", "Mo", "Mo", "Mo", "Mo", "Mo", "Mo", "Mo", "Mo", "Mo", "Mo", "Mo", "Mo", "Mo", "Mo", "Mo", "Mo", "Mo", "Mo", "Mo", "Mo", "Mo", "Mo", "Mo", "Mo", "Mo", "Mo", "Mo", "Mo", "Mo", "Mo", "Mo", "Mo", "Mo", "Mo", "Mo", "Mo", "Mo", "Mo", "Mo", "Mo", "Mo", "Mo", "Mo", "Mo", "Mo", "Mo", "Mo", "Mo", "Mo", "Mo"], "positions_angstrom": [[-4.736, 7.551, 5.554], [0.079, 1.494, 5.554], [0.079, 7.551, 5.554], [-4.736, 10.615, 5.559], [0.078, 4.559, 5.559], [-4.736, 4.559, 5.559], [-2.878, 7.336, 5.5], [-7.692, 7.336, 5.5], [1.936, 7.336, 5.5], [-2.877, 10.831, 5.501], [1.937, 4.775, 5.501], [-2.877, 4.775, 5.501], [-0.82, 6.057, 6.161], [-5.634, 6.057, 6.161], [3.994, 6.057, 6.161], [-2.374, 6.056, 6.186], [-7.188, 6.056, 6.186], [2.44, 6.056, 6.186], [-2.407, 9.084, 6.254], [2.407, 3.028, 6.254], [-2.407, 3.028, 6.254], [-0.439, 9.084, 6.551], [-5.253, 9.084, 6.551], [-0.439, 3.028, 6.551], [-2.839, 6.055, 7.674], [-7.653, 6.055, 7.674], [1.975, 6.055, 7.674], [-4.811, 6.056, 7.948], [-9.625, 6.056, 7.948], [0.003, 6.056, 7.948], [-4.763, 9.084, 8.024], [0.051, 3.028, 8.024], [-4.763, 3.028, 8.024], [-3.226, 9.085, 8.049], [1.588, 3.029, 8.049], [-3.226, 3.029, 8.049], [-0.468, 7.818, 8.741], [-5.282, 7.818, 8.741], [-0.468, 1.761, 8.741], [-5.282, 4.295, 8.741], [-5.282, 10.351, 8.741], [-0.468, 4.295, 8.741], [-2.399, 7.553, 8.813], [-7.213, 7.553, 8.813], [2.415, 7.553, 8.813], [-7.213, 4.559, 8.813], [2.415, 4.559, 8.813], [-2.399, 4.559, 8.813], [-4.806, 7.599, 10.596], [-0.012, 1.516, 10.594], [0.0, 7.598, 10.617], [-4.818, 10.58, 10.606], [-0.006, 4.532, 10.601], [-4.808, 4.53, 10.601], [-2.861, 7.322, 10.707], [-7.7, 7.32, 10.682], [1.942, 7.341, 10.691], [-2.868, 10.828, 10.675], [1.926, 4.8, 10.685], [-2.856, 4.786, 10.708], [-0.804, 6.063, 11.445], [-5.631, 6.069, 11.371], [3.978, 6.044, 11.42], [-2.346, 6.055, 11.424], [-7.172, 6.049, 11.38], [2.437, 6.064, 11.405], [-2.421, 9.076, 11.478], [2.396, 3.043, 11.437], [-2.418, 3.029, 11.477], [-0.482, 9.098, 11.848], [-5.311, 9.096, 11.848], [-0.477, 3.03, 11.791], [-2.84, 6.05, 12.89], [-7.67, 6.025, 12.842], [1.918, 6.078, 12.868], [-4.793, 6.131, 13.149], [-9.583, 5.984, 13.18], [-0.018, 6.047, 13.251], [-4.798, 9.051, 13.299], [0.072, 2.959, 13.227], [-4.776, 3.127, 13.296], [-3.262, 9.028, 13.26], [1.602, 3.094, 13.194], [-3.243, 3.013, 13.278], [-0.554, 8.011, 14.136], [-5.358, 7.799, 14.026], [-0.33, 1.633, 13.903], [-5.212, 4.464, 13.942], [-5.263, 10.325, 14.074], [-0.531, 4.115, 14.086], [-2.372, 7.522, 13.975], [-7.284, 7.552, 13.882], [-2.315, 1.501, 13.944], [-7.169, 4.544, 13.905], [2.452, 4.633, 13.961], [-2.417, 4.528, 14.001], [-10.631, 14.484, 16.404], [-12.125, 16.905, 16.664], [-5.048, 10.393, 16.347], [-6.528, 12.712, 16.647], [-7.95, 15.002, 16.588], [-9.495, 17.25, 16.448], [-10.985, 19.72, 16.463], [-3.932, 13.182, 16.511], [-5.446, 15.596, 16.314], [-6.938, 17.841, 16.637], [-13.185, 14.075, 16.58], [-2.822, 15.927, 16.629], [-9.093, 12.23, 16.612], [-11.167, 13.177, 18.736], [-12.65, 15.49, 18.715], [-5.601, 8.97, 18.697], [-7.052, 11.282, 18.732], [-8.593, 13.636, 18.73], [-10.034, 15.958, 18.686], [-11.52, 18.292, 18.706], [-4.488, 11.768, 18.725], [-5.969, 14.096, 18.739], [-7.442, 16.409, 18.712], [-8.958, 18.756, 18.71], [-3.401, 14.556, 18.7], [-4.861, 16.878, 18.71], [-10.603, 14.557, 20.999], [-12.084, 16.886, 20.999], [-5.048, 10.364, 20.999], [-6.53, 12.694, 20.999], [-8.011, 15.023, 20.999], [-9.492, 17.352, 20.999], [-10.974, 19.682, 20.999], [-3.938, 13.16, 20.999], [-5.419, 15.489, 20.999], [-6.9, 17.818, 20.999], [-13.195, 14.091, 20.999], [-2.827, 15.955, 20.999], [-9.122, 12.228, 20.999], [-11.159, 13.16, 23.222], [-12.64, 15.489, 23.222], [-5.604, 8.967, 23.222], [-7.085, 11.296, 23.222], [-8.566, 13.626, 23.222], [-10.048, 15.955, 23.222], [-11.529, 18.284, 23.222], [-4.493, 11.762, 23.222], [-5.974, 14.091, 23.222], [-7.456, 16.421, 23.222], [-8.937, 18.75, 23.222], [-3.382, 14.557, 23.222], [-4.863, 16.886, 23.222]]}, "structure_relaxed_by_DFT": {"cell_angstrom": [[4.814, 6.056, 0.0], [-9.628, 6.056, 0.0], [0.0, 0.0, 28.721]], "elements": ["Li", "Li", "Li", "Li", "Li", "Li", "O", "O", "O", "O", "O", "O", "O", "O", "O", "P", "P", "P", "Li", "Li", "Li", "O", "O", "O", "O", "O", "O", "Li", "Li", "Li", "P", "P", "P", "O", "O", "O", "O", "O", "O", "O", "O", "O", "Li", "Li", "Li", "Li", "Li", "Li", "Li", "Li", "Li", "Li", "Li", "Li", "O", "O", "O", "O", "O", "O", "O", "O", "O", "P", "P", "P", "Li", "Li", "Li", "O", "O", "O", "O", "O", "O", "Li", "Li", "Li", "P", "P", "P", "O", "O", "O", "O", "O", "O", "O", "O", "O", "Li", "Li", "Li", "Li", "Li", "Li", "Mo", "Mo", "Mo", "Mo", "Mo", "Mo", "Mo", "Mo", "Mo", "Mo", "Mo", "Mo", "Mo", "Mo", "Mo", "Mo", "Mo", "Mo", "Mo", "Mo", "Mo", "Mo", "Mo", "Mo", "Mo", "Mo", "Mo", "Mo", "Mo", "Mo", "Mo", "Mo", "Mo", "Mo", "Mo", "Mo", "Mo", "Mo", "Mo", "Mo", "Mo", "Mo", "Mo", "Mo", "Mo", "Mo", "Mo", "Mo", "Mo", "Mo", "Mo", "Mo"], "positions_angstrom": [[-4.736, 7.551, 5.554], [0.079, 1.494, 5.554], [0.079, 7.551, 5.554], [-4.736, 10.615, 5.559], [0.078, 4.559, 5.559], [-4.736, 4.559, 5.559], [-2.878, 7.336, 5.5], [-7.692, 7.336, 5.5], [1.936, 7.336, 5.5], [-2.877, 10.831, 5.501], [1.937, 4.775, 5.501], [-2.877, 4.775, 5.501], [-0.82, 6.057, 6.161], [-5.634, 6.057, 6.161], [3.994, 6.057, 6.161], [-2.374, 6.056, 6.186], [-7.188, 6.056, 6.186], [2.44, 6.056, 6.186], [-2.407, 9.084, 6.254], [2.407, 3.028, 6.254], [-2.407, 3.028, 6.254], [-0.439, 9.084, 6.551], [-5.253, 9.084, 6.551], [-0.439, 3.028, 6.551], [-2.839, 6.055, 7.674], [-7.653, 6.055, 7.674], [1.975, 6.055, 7.674], [-4.811, 6.056, 7.948], [-9.625, 6.056, 7.948], [0.003, 6.056, 7.948], [-4.763, 9.084, 8.024], [0.051, 3.028, 8.024], [-4.763, 3.028, 8.024], [-3.226, 9.085, 8.049], [1.588, 3.029, 8.049], [-3.226, 3.029, 8.049], [-0.468, 7.818, 8.741], [-5.282, 7.818, 8.741], [-0.468, 1.761, 8.741], [-5.282, 4.295, 8.741], [-5.282, 10.351, 8.741], [-0.468, 4.295, 8.741], [-2.399, 7.553, 8.813], [-7.213, 7.553, 8.813], [2.415, 7.553, 8.813], [-7.213, 4.559, 8.813], [2.415, 4.559, 8.813], [-2.399, 4.559, 8.813], [-4.806, 7.603, 10.609], [-0.017, 1.513, 10.609], [0.003, 7.591, 10.631], [-4.814, 10.575, 10.612], [-0.004, 4.523, 10.612], [-4.806, 4.519, 10.613], [-2.862, 7.314, 10.688], [-7.706, 7.309, 10.661], [1.938, 7.329, 10.676], [-2.868, 10.821, 10.653], [1.917, 4.793, 10.664], [-2.858, 4.782, 10.687], [-0.804, 6.055, 11.428], [-5.632, 6.066, 11.342], [3.974, 6.031, 11.393], [-2.348, 6.048, 11.413], [-7.174, 6.04, 11.366], [2.431, 6.053, 11.396], [-2.42, 9.066, 11.485], [2.392, 3.033, 11.437], [-2.415, 3.022, 11.481], [-0.48, 9.084, 11.82], [-5.315, 9.105, 11.818], [-0.478, 3.028, 11.757], [-2.843, 6.042, 12.875], [-7.671, 6.011, 12.824], [1.915, 6.06, 12.856], [-4.799, 6.13, 13.143], [-9.584, 5.958, 13.167], [-0.03, 6.025, 13.27], [-4.809, 9.048, 13.28], [0.059, 2.938, 13.205], [-4.775, 3.121, 13.276], [-3.27, 9.017, 13.242], [1.594, 3.068, 13.176], [-3.24, 2.997, 13.259], [-0.57, 8.016, 14.12], [-5.381, 7.792, 13.981], [-0.347, 1.602, 13.848], [-5.203, 4.466, 13.898], [-5.265, 10.321, 14.055], [-0.54, 4.093, 14.059], [-2.404, 7.51, 13.992], [-7.299, 7.53, 13.902], [-2.328, 1.488, 13.958], [-7.17, 4.532, 13.909], [2.434, 4.6, 13.958], [-2.436, 4.523, 14.008], [-10.598, 14.518, 16.433], [-12.124, 16.909, 16.679], [-5.056, 10.386, 16.401], [-6.515, 12.719, 16.658], [-7.964, 15.015, 16.64], [-9.508, 17.284, 16.482], [-10.939, 19.712, 16.508], [-3.927, 13.183, 16.565], [-5.44, 15.587, 16.393], [-6.924, 17.849, 16.663], [-13.162, 14.081, 16.634], [-2.823, 15.965, 16.673], [-9.091, 12.24, 16.634], [-11.156, 13.188, 18.778], [-12.645, 15.497, 18.761], [-5.6, 8.987, 18.748], [-7.055, 11.303, 18.771], [-8.577, 13.635, 18.768], [-10.046, 15.963, 18.741], [-11.518, 18.308, 18.746], [-4.488, 11.768, 18.768], [-5.962, 14.116, 18.781], [-7.448, 16.429, 18.766], [-8.948, 18.749, 18.753], [-3.385, 14.558, 18.746], [-4.864, 16.893, 18.761], [-10.6, 14.566, 21.017], [-12.081, 16.895, 21.017], [-5.045, 10.373, 21.017], [-6.526, 12.702, 21.017], [-8.008, 15.032, 21.017], [-9.489, 17.361, 21.017], [-10.97, 19.69, 21.017], [-3.934, 13.168, 21.017], [-5.416, 15.498, 21.017], [-6.897, 17.827, 21.017], [-13.192, 14.1, 21.017], [-2.823, 15.963, 21.017], [-9.119, 12.236, 21.017], [-11.156, 13.168, 23.24], [-12.637, 15.498, 23.24], [-5.601, 8.976, 23.24], [-7.082, 11.305, 23.24], [-8.563, 13.634, 23.24], [-10.045, 15.963, 23.24], [-11.526, 18.293, 23.24], [-4.49, 11.771, 23.24], [-5.971, 14.1, 23.24], [-7.452, 16.429, 23.24], [-8.934, 18.758, 23.24], [-3.379, 14.566, 23.24], [-4.86, 16.895, 23.24]]}, "notes_on_the_results": {"warnings": ["The ceramic's top, from which the height is taken, is at its highest O, and 0.21 Å above the bare face's. Of the atoms in its outer 1 Å, 3 of 9 O have risen by 0.14 to 0.21 Å and 3 of 9 Li have risen by 0.10 to 0.14 Å. The rest have kept their heights within 0.1 Å."]}, "run_times": ["search of a film's placings with PET-MAD (148 atoms): 95 s on 16 vCPUs (AMD EPYC).", "r²SCAN+rVV10 relaxation of a slab, 5 runs (52 to 148 atoms): 32 to 604 s each on 16 vCPUs (AMD EPYC).", "r²SCAN+rVV10 levels of a slab (148 atoms): 68 s on 16 vCPUs (AMD EPYC)."]}